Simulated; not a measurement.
{"formula": "Ba3SrGe2", "space_group": "Ibam", "property": "elastic stiffness", "method": {"name": "r²SCAN, from the stresses under strains of about 1% with the atoms relaxed, at 0 K", "program": "dft", "known_error": "In our tests of r²SCAN on semiconductors and insulators without moments, the bulk modulus was typically 6% from the measured one (167 crystals), and the shear modulus 4%, mostly too high (57). The strained cells have tetrahedra with Blöchl's correction."}, "notes": ["The constants are the independent ones, in Voigt's notation, with x along a and y in the plane of a and b.", "The first three moduli are a polycrystal's, as Hill's means of Reuss's and Voigt's bounds, and they give the sound speeds and the Debye temperature. The hydrostatic bulk modulus is a single crystal's, in the limit of zero pressure. The minimum conductivity is Cahill's estimate of what vibrations alone would carry in the same solid fully disordered, at high temperature, and isn't the crystal's.", "An elastically stable crystal can still have unstable vibrations."], "caution": "The crystal's structure or ground state is in some doubt; see the notes after the results.", "structure": {"cell": {"a": 7.678, "b": 16.413, "c": 7.502}, "sites": [["Ba", "4a", 0, 0, 0.25], ["Ba", "8j", 0.2177, 0.311, 0], ["Sr", "4b", 0.5, 0, 0.25], ["Ge", "8j", 0.2341, 0.6165, 0]], "relaxed_in": "r²SCAN", "starting_structure": "a calculated one from the Alexandria database"}, "values": {"bulk_modulus_GPa": 19.7, "shear_modulus_GPa": 11.0, "young_modulus_GPa": 27.7, "poisson_ratio": 0.27, "elastically_stable": true, "elastic_constants_GPa": {"C11": 25.6, "C12": 16.4, "C13": 6.3, "C22": 49.6, "C23": 17.6, "C33": 36.2, "C44": 6.2, "C55": 19.4, "C66": 10.1}, "density_g_per_cm3": 4.53, "hydrostatic_bulk_modulus_GPa": 18.0, "bulk_modulus_bounds_GPa": [18.0, 21.3], "shear_modulus_bounds_GPa": [10.0, 11.9], "universal_anisotropy_index": 1.1, "bulk_over_shear_modulus": 1.8, "young_moduli_along_x_y_z_GPa": [20.2, 33.8, 29.9], "linear_compressibilities_along_x_y_z_per_TPa": [32.7, 1.9, 21.0], "longitudinal_sound_speed_km_per_s": 2.75, "transverse_sound_speed_km_per_s": 1.55, "mean_sound_speed_km_per_s": 1.73, "debye_temperature_K": 151, "minimum_lattice_thermal_conductivity_W_per_m_K": 0.28}, "ground_state": {"method": "r²SCAN", "program": "dft", "energy_above_hull_meV_per_atom": 54, "magnetic_order": "none"}, "notes_on_the_results": {"notes": ["The remaining notes are on the crystal's structure and ground state.", "In r²SCAN, a gap as narrow as this crystal's is often half the real one, or less."]}, "run_times": {"this_property": ["r²SCAN relaxation in a fixed cell for the elastic constants, 7 runs (12 atoms, 9×9×9 k-mesh): from 35 s (1 step) to 79 s (4 steps) on 16 vCPUs (AMD EPYC), summing to 7.2 min.", "r²SCAN single point for the elastic constants (12 atoms, 9×9×9 k-mesh): 26 s on 16 vCPUs (AMD EPYC).", "Together these used 2.0 vCPU-hours."]}}